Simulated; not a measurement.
{"formula": "Fe3P", "space_group": "I-4", "property": "the thermal expansion, the Grüneisen parameter, and the volume and bulk modulus when warm", "method": {"name": "quasi-harmonic phonons, starting from the crystal as relaxed in r²SCAN", "program": "The DFT code; the learned potential PET-OMat", "settings": {"functional": "r2SCAN", "axes": false}, "run_in": "r²SCAN", "by_quantity": ["bulk modulus: r²SCAN, Reuss's bound at 300 K", "Grüneisen parameter: r²SCAN, quasi-harmonic to first order, at 300 K", "heat capacity: r²SCAN, quasi-harmonic to first order, at constant pressure, with the electrons' part, if any, at 300 K", "linear thermal expansion: r²SCAN, quasi-harmonic to first order, at 300 K; a mean over directions", "mean linear thermal expansion: r²SCAN, quasi-harmonic to first order; a mean over directions"], "in_general": "Phonons at a few wavevectors are calculated with the crystal pulled and pushed, after relaxing it in the chosen functional. Grüneisen's relation gives the expansion, at the volume of 0 K. Further anharmonicity and magnetic disorder are left out. For 50 simple crystals at 300 K, PBEsol and r²SCAN were typically 5–10% off measurement, and one time in ten a quarter off (Adachi, 2009; Corruccini and Gniewek, 1961; others). The DFT code gives the forces and stresses. Our own scripts take the compliance and the phonons by finite differences, and sum over the modes. Learned potentials, on structures that they relaxed, usually guide the choice of wavevectors and swelling.", "caveats": ["Learned potentials only chose its wavevectors and screened its stability.", "Here the full approximation takes each frequency as a straight line in the strain. In our test on seven cubic crystals, a fifth to a third of its rise over the first-order value came from that simplification.", "This first-order formula was chosen here over the full quasi-harmonic one because it matched measured expansions better, and this crystal may have been among those compared."]}, "caution": "Some of these results are doubtful; see the notes after them.", "values": {"mean_linear_thermal_expansion_at_300_K_by_r²SCAN_in_10⁻⁶/K": 13.1, "mean_linear_thermal_expansion_from_300_to_1000_K_by_r²SCAN_in_10⁻⁶/K": 14.1, "mean_Grüneisen_parameter_at_300_K_by_r²SCAN": 1.97, "thermal_pressure_coefficient_at_300_K_by_r²SCAN_in_MPa/K": 6.52, "Reuss_bulk_modulus_at_300_K_by_r²SCAN_in_GPa": "159.9 (and 170.8 at 0 K without vibrations)", "heat_capacity_at_constant_pressure_at_300_K_by_r²SCAN_in_J/(K·mol_of_atoms)": 23.3, "volume_at_300_K_with_vibrations_by_r²SCAN_in_Å³_per_atom": "11.53 (and 11.36 without them)", "mean_linear_thermal_expansion_at_300_K_in_the_full_quasi-harmonic_approximation_by_r²SCAN_in_10⁻⁶/K": 14.2, "share_of_the_positive_part_of_the_expansion_at_300_K_that_modes_with_a_negative_Grüneisen_parameter_cancel_by_r²SCAN_in_%": 0}, "structure": {"cell": {"a": 9.115, "c": 4.377}, "sites": [["Fe", "8g", 0.0121, 0.1422, 0.2465], ["Fe", "8g", 0.0855, 0.5991, 0.0123], ["Fe", "8g", 0.1859, 0.7121, 0.4904], ["P", "8g", 0.0252, 0.2086, 0.7445]], "relaxed_in": "r²SCAN", "starting_structure": "a calculated one from the Materials Project"}, "notes_on_the_results": {"notes": ["Thermal expansion, quasi-harmonic to first order, in the DFT code with r²SCAN. The phonons are frozen waves at one special wavevector, in a supercell of 32 atoms, with the crystal pulled and pushed by up to 0.8%. The wavevectors were chosen by the learned potential PET-OMat, which gives 11.1 × 10⁻⁶/K for the mean coefficient, on a structure that the potential relaxed and DFT didn't. In our tests such a set typically missed a denser one's mean coefficient by 1%, and one time in ten by 4%.", "At 300 K the mean linear coefficient is 13.1 × 10⁻⁶/K. The mean coefficient is 7.3 at 100 K, 11.7 at 200 K, 13.7 at 400 K, 14.0 at 500 K, 14.3 at 700 K, 14.5 at 1000 K and 14.7 at 1300 K, and averages 14.1 from 300 to 1000 K. The modes and the stiffness are kept as at 0 K, so a real crystal's coefficient usually rises further when hot.", "At 300 K the coefficient is the mean Grüneisen parameter, 1.97, times the heat capacity, 3.30 J/(K cm³), over three times the bulk modulus, 165.7 GPa by Reuss's bound, all at the volume that zero-point motion gives at 0 K. The first two multiply to the thermal pressure coefficient, by which the pressure rises at fixed volume: 6.52 MPa/K. The full quasi-harmonic approximation, which lets the crystal soften as it swells, gives 14.2 × 10⁻⁶/K, which is no surer. Here the full approximation takes each frequency as a straight line in the strain. In our test on seven cubic crystals, a fifth to a third of its rise over the first-order value came from that simplification.", "The lowest third of the modes, at 135 cm⁻¹ on average and with 88% of their kinetic energy on Fe, have a Grüneisen parameter of 2.10, and add 4.9 × 10⁻⁶/K to the mean coefficient. For the middle third (203 cm⁻¹, 91% on Fe) those are 2.05 and 4.6, and for the highest (343 cm⁻¹, 54% on P) 1.83 and 3.5. In our test, a finer set of wavevectors typically moved such a parameter by under 0.1, but by up to 0.4, and a frequency by up to 6%. The electrons add 0.1 × 10⁻⁶/K to the mean coefficient. No mode at these wavevectors has a negative Grüneisen parameter.", "Zero-point motion changes the static crystal's volume by +0.68%, and warming to 300 K by a further +0.76%, which makes 11.53 Å³ per atom. That takes the bulk modulus from the static crystal's 170.8 GPa to 159.9. The heat capacity at 300 K is 22.8 J/(K·mol of atoms) at constant volume, and 23.3 at constant pressure. Of each, 0.4 is the electrons'.", "The calculated modes' frequencies follow, in cm⁻¹ at the volume of 0 K, with each one's Grüneisen parameter under an even pressure in brackets. At the zone-boundary point q = (0, 0, 1) ≡ (1, 0, 0): 2 × 100 (2.04), 110 (2.12), 113 (2.32), 2 × 119 (1.70), 125 (2.02), 127 (2.41), 142 (1.72), 2 × 146 (2.33), 149 (2.12), 2 × 164 (2.17), 167 (2.31), 2 × 170 (2.07), 173 (2.39), 2 × 189 (2.42), 189 (2.04), 195 (1.96), 2 × 205 (1.98), 209 (1.74), 210 (1.82), 2 × 214 (2.05), 215 (2.26), 2 × 222 (1.73), 222 (2.07), 240 (2.33), 249 (2.11), 263 (2.25), 268 (2.18), 2 × 306 (1.71), 320 (1.87), 338 (1.79), 378 (1.80), 388 (1.76), 2 × 391 (1.66), 405 (1.53), 2 × 411 (1.54), 423 (1.52). Here q is in the reciprocal axes of the conventional cell. After ≡ comes the shortest equivalent wavevector.", "In DFT the crystal is stable at the wavevectors that were calculated, near the volume that zero-point motion gives it, and hasn't been tested elsewhere. The electrons are smeared by 0.25 eV, which can hide an instability that comes from states near the Fermi level. The crystal is stable throughout the zone in the learned potential PET-OMat, on a structure that the potential relaxed and DFT didn't. Left out are defects, melting and other changes of phase, and any anharmonicity beyond the modes' shift with strain. The spins keep their order at 0 K, so what its loss does to the volume, which makes Invar and other magnets shrink, is left out too. In our test the first-order coefficient in plain r²SCAN was 15% too low for Ti, and 11% for Cu."], "on_the_method": {"caveats": ["The crystal is stable throughout the zone in the learned potential PET-OMat, on a structure that the potential relaxed and DFT didn't. Left out are defects, melting and other changes of phase, and any anharmonicity beyond the modes' shift with strain. The spins keep their order at 0 K, so what its loss does to the volume, which makes Invar and other magnets shrink, is left out too. In our test the first-order coefficient in plain r²SCAN was 15% too low for Ti, and 11% for Cu.", "The wavevectors were chosen by the learned potential PET-OMat, which gives 11.1 × 10⁻⁶/K for the mean coefficient, on a structure that the potential relaxed and DFT didn't. In our tests such a set typically missed a denser one's mean coefficient by 1%, and one time in ten by 4%.", "For the middle third (203 cm⁻¹, 91% on Fe) those are 2.05 and 4.6, and for the highest (343 cm⁻¹, 54% on P) 1.83 and 3.5. In our test, a finer set of wavevectors typically moved such a parameter by under 0.1, but by up to 0.4, and a frequency by up to 6%."]}}, "run_times": {"this_calculation": ["The learned potential PET-OMat, relaxation, and quasi-harmonic phonons in supercells (16-atom unit cell): 67 s on 4 vCPUs (AMD EPYC).", "r²SCAN single point, 58 runs (spin-polarised): from 17 s (16 atoms, 192 k-points) to 6.0 min (32 atoms, 72 k-points) on 16 vCPUs, summing to 82 min.", "Together these used 22 vCPU-hours."]}}